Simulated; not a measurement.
{"formula": "MnIn2SbO8", "space_group": "Cmmm", "property": "magnetic ordering temperature, exchange couplings and magnons", "method": {"name": "r²SCAN linear response, with a classical Monte Carlo", "program": "The DFT code and UppASD 6.0.2"}, "notes": ["These values belong to the calculated collinear order, which may well not be the real one, and another order would have others.", "The spins are turned slightly, with all the electrons free to relax, and the energy is mapped on E = −Σ J e·e over pairs of unit vectors, so a positive J favours parallel spins.", "The response leaves out the U with which the crystal was relaxed.", "The Curie–Weiss temperature is much rougher than an ordering temperature, and can have the wrong sign where couplings compete.", "A coupling's neighbours are the number of such pairs that an atom of its first site has, on average.", "An element's sites are numbered as they come in the structure.", "The values leave out spin–orbit coupling.", "The remaining notes are on the crystal's structure and ground state.", "r²SCAN+U can choose the wrong magnetic order, or give one to a crystal that really has none."], "caution": "Some of these results are doubtful; see the notes after them.", "values": {"curie_temperature_K": 95, "mean_field_temperature_K": 123, "curie_weiss_temperature_K": 123, "model_keeps_the_order": true, "magnon_bandwidth_meV": 50, "spin_wave_stiffness_meV_Å2": 177, "exchange_stiffness_pJ_per_m": 1.0, "mean_spins_with_what_they_induce_μB": {"Mn": 2.01}, "chief_couplings": [{"pair": "Mn–Mn", "distance_Å": 4.76, "neighbours": 4, "J_meV": 4.89}, {"pair": "Mn–Mn", "distance_Å": 6.26, "neighbours": 2, "J_meV": 1.75}, {"pair": "Mn–Mn", "distance_Å": 6.64, "neighbours": 2, "J_meV": 1.85}, {"pair": "Mn–Mn", "distance_Å": 6.81, "neighbours": 2, "J_meV": 0.43}, {"pair": "Mn–Mn", "distance_Å": 9.12, "neighbours": 4, "J_meV": 0.44}, {"pair": "Mn–Mn", "distance_Å": 9.52, "neighbours": 4, "J_meV": 0.35}]}, "structure": {"cell": {"a": 6.641, "b": 6.814, "c": 6.255}, "sites": [["Mn", "2a", 0, 0, 0], ["In", "4l", 0, 0.5, 0.2475], ["Sb", "2d", 0, 0, 0.5], ["O", "4g", 0.2786, 0, 0], ["O", "4h", 0.2922, 0, 0.5], ["O", "8n", 0, 0.1806, 0.2412]], "relaxed_in": "r²SCAN+U (U = 1.7 eV on Mn)", "starting_structure": "a calculated one from the Alexandria database"}, "ground_state": {"method": "r²SCAN+U", "program": "dft", "energy_above_hull_meV_per_atom": 147, "magnetic_order": "ferromagnetic", "kind_of_order_is_decided_in_this_method": false}, "notes_on_the_results": {"notes": ["An oxide or a halide without a gap is often a false metal, whose couplings can be far from the real crystal's.", "In this calculation it is a metal. The moment on O1 (0.27 μB) counts as induced, and not as a spin. Induced moments are by Hirshfeld's partitioning.", "All of one atom's couplings add up to: Mn +31.9 meV. The model fades them out between 12 and 24 Å, and each sum is of the faded ones, though the chief couplings are given whole.", "In the model this order is stable against every small turn, so no spiral, canting or other order lies lower.", "The magnons are from linear spin-wave theory without anisotropy. Their stiffness is the geometric mean of three principal values that run from 110 to 260 meV Å². The higher magnons would be broadened by the electrons' spin flips.", "The response is on a k-mesh of 864 points, with a smearing of 0.1 eV.", "A metal's distant couplings converge slowly. In our test on 142 metals of up to 16 atoms, by the force theorem, a k-mesh 1.5 times as fine, with the couplings faded out by 36 Å, changed the mean-field temperature by a median 1%. It changed those stiffnesses and magnon speeds that we would give as values by a median 3%, and one in ten by over 14%, and it reversed the order's stability against small turns in 9 of the metals.", "The remaining notes are on the crystal's structure and ground state.", "The magnetic order is undecided, since the lowest states are too close to rank with confidence.", "The crystal comes out as a metal with its U, which suits insulators: a U favours moments, and an order of charges or orbitals that would open a gap can be missed."]}, "run_times": {"this_property": ["r²SCAN single point (12 atoms, 96 k-points, spin-polarised, light settings): 23 s on 4 vCPUs (AMD EPYC).", "r²SCAN single point with exchange couplings (12 atoms, 864 k-points, spin-polarised): 4.6 min on 8 vCPUs (Intel Xeon).", "UppASD, classical Heisenberg Monte Carlo temperature scan with the model's ground state and spin waves (1 spin and 201 couplings per cell, supercells of some thousands of spins): 2.0 min on 2 vCPUs (Intel Xeon).", "Together these used 42 vCPU-minutes."]}}